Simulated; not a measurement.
{"material": "amorphous SiO₂/largely crystalline HfO₂ with an oxide layer of 50% Pb and 50% Sr", "family": "dipole layers between amorphous silica and largely crystalline hafnia", "design": {"dopant": "Sr", "codopant": "Pb", "share": 50}, "added_cations_1e14_per_cm2": {"Pb": 3.63, "Sr": 3.63}, "method": "Learned potentials made this structure. NEP89 quenched the two films, and PET-MAD relaxed them, and then, with every mass set to 25 u, melted the middle of the stack at 5000 K, held it at 3200 K for 4.5 ps, cooled it to 1400 K in 9 ps and then to 100 K, and relaxed it. r²SCAN at 500 eV (PAW, Γ point, dipole correction) then relaxed it for up to 12 steps, towards 0.12 eV/Å. Atoms tagged 0 stayed where the potentials put them, and those tagged 2 moved as one body. The undoped stacks' and crystalline oxides' values were calculated beforehand in the DFT code, with the same PAW files. A threshold shift is the vacuum step of a blank, which is the same stack with a layer of HfO₂, less this stack's.", "check_against_measurements": "This method missed its check: for six elements, differences between mean shifts were 0.32 V off, where 0.25 was allowed and predicting no change gives 0.44. That supports a large change's direction, and not its size. The other quantities are unchecked. No measured shift was compared for Pb. Measured with Sr alone, in other stacks: the most negative of five caps of unknown dose (Kirsch et al., Applied Physics Letters, 2008), whose shifts were 0.25 to 0.6 V in size (Sivasubramani et al., VLSI Symposium 2007).", "limits": "There is no silicon channel, gate metal or fixed charge, and the layer was put at the interface by hand. The potentials have no explicit long-range electrostatics. PET-MAD's energies favour large dipoles more than r²SCAN's do, so it probably exaggerates differences between layers. The slab's free faces can set its gap. The melt's height is fixed by an assumed volume for each oxide, which the added thickness mostly repeats.", "note": "This is one small glass. Its step scatters from glass to glass by 0.6 to 1.2 V, depending on the layer, so only the mean of many is a prediction. A state's shares are as the DFT code divides it among the atoms, and another division would give other shares.", "zero_of_the_shifts": "The blank only adds HfO₂ to HfO₂, which should shift nothing, yet its vacuum step lies 0.26 ± 0.05 V from that of the stack with no layer, for an unknown cause. So the zero of these shifts is unsure by about that much, and those from the blank were mostly more negative than the measured ones.", "threshold_shift_of_all_cells_V": {"mean": -1.064, "standard_error": 0.081, "cells": 126, "mean_from_the_stack_with_no_layer": -0.791}, "r2SCAN": {"vacuum_step_hafnia_less_silica_eV": 0.099, "slab_gap_eV": 2.841, "highest_filled_state_shares": {"O": 0.95, "Si": 0.0, "Hf": 0.05, "Pb": 0.0, "Sr": 0.0}, "lowest_empty_state_shares": {"O": 0.39, "Si": 0.02, "Hf": 0.01, "Pb": 0.54, "Sr": 0.03}, "threshold_shift_V": -1.527, "largest_force_left_eV_per_angstrom": 0.095, "dopants": {"Pb": {"effective_coordination_number": 3.03, "oxygen_bond_angstrom": 2.306, "share_of_its_oxygens_on_Si": 0.62, "share_of_its_oxygens_on_Hf": 0.54}, "Sr": {"effective_coordination_number": 5.0, "oxygen_bond_angstrom": 2.525, "share_of_its_oxygens_on_Si": 0.25, "share_of_its_oxygens_on_Hf": 0.81}}, "Si_O_Si_bridges": 43, "oxygens_on_one_Si": 10, "O_O_bonds": 0}, "structure_from_the_learned_potentials": {"cell_angstrom": [10.5, 10.5, 29.0], "elements": "O Si Si Si O O O Si O O O Si Si O Si O Si Si Si O Si O O Si O O O Si Si O O O O O Si O O Si O O Si O O O O Si O O Si O O O O Si O Si O O O Si Si O O Si O O O O O O O O O O O O O O O Hf O O O Hf O O O Hf O O Hf O Hf O O O O Hf O O O Hf O O Hf O O Hf Hf Hf O O O Hf O Hf O O O O O Hf Hf Hf Hf O O O Hf Hf O O Hf O O O Hf Hf Hf O Hf O O O O Pb O Pb O O O O Pb Sr Sr Sr O Pb O Sr", "tags": "0011110000011011100100011010011000111010011111001101010011111000110111101221211111121212122121112112222112212112212122121212211112221222112122211111111111111111", "positions_angstrom": [[3.377, 3.662, 5.68], [4.443, 4.417, 6.663], [6.937, 6.324, 8.893], [1.654, 0.519, 10.977], [7.194, 6.662, 12.318], [3.244, 6.186, 12.263], [4.053, 10.207, 8.128], [3.452, 9.07, 7.125], [10.32, 10.194, 5.493], [0.429, 7.787, 6.776], [9.6, 4.135, 6.991], [6.189, 8.224, 16.433], [4.064, 0.33, 9.582], [0.727, 4.237, 5.036], [3.165, 2.263, 13.161], [3.633, 1.866, 9.511], [10.301, 8.913, 10.458], [1.226, 7.245, 8.125], [0.24, 4.218, 8.11], [2.626, 3.807, 13.166], [5.361, 7.169, 6.608], [0.87, 9.965, 7.948], [9.397, 2.346, 5.002], [7.903, 7.739, 11.323], [0.868, 1.291, 9.76], [4.699, 8.564, 6.221], [6.936, 1.312, 12.017], [9.644, 3.925, 5.404], [10.428, 0.563, 8.623], [2.905, 10.128, 10.456], [9.473, 10.036, 9.526], [4.219, 6.012, 6.541], [7.773, 5.666, 7.635], [6.551, 6.678, 5.616], [10.156, 4.042, 11.152], [5.77, 3.016, 10.253], [10.155, 3.774, 9.536], [0.819, 9.331, 6.448], [2.12, 1.435, 12.219], [2.749, 7.837, 7.963], [1.814, 3.294, 5.882], [7.912, 7.278, 9.773], [10.043, 2.721, 12.034], [7.698, 8.287, 15.872], [3.307, 1.629, 14.629], [2.531, 4.807, 11.865], [6.019, 4.172, 6.271], [0.948, 5.666, 8.221], [6.113, 10.357, 11.733], [7.157, 9.144, 11.581], [9.992, 1.498, 7.37], [9.462, 8.074, 11.572], [1.41, 1.772, 5.472], [4.289, 3.335, 9.629], [2.364, 9.515, 5.997], [7.235, 5.285, 6.126], [5.442, 6.73, 16.534], [0.982, 4.937, 11.466], [0.643, 7.878, 9.534], [6.058, 2.709, 11.807], [7.829, 5.173, 12.707], [4.112, 3.984, 8.188], [5.928, 7.349, 8.136], [10.37, 1.303, 5.788], [5.949, 5.566, 9.907], [8.892, 4.996, 11.494], [1.483, 3.366, 7.48], [5.062, 10.071, 12.885], [5.49, 0.05, 10.25], [6.748, 3.919, 12.617], [3.363, 4.202, 10.617], [8.346, 4.826, 5.009], [8.633, 1.477, 20.404], [3.383, 5.354, 22.18], [10.382, 0.103, 22.177], [0.619, 4.054, 18.643], [6.882, 7.881, 21.99], [3.4, 7.174, 18.29], [1.626, 6.681, 20.12], [3.329, 8.323, 19.954], [1.527, 9.269, 20.198], [8.635, 3.959, 20.041], [9.361, 2.063, 15.409], [10.383, 3.88, 23.566], [10.18, 6.643, 18.277], [8.631, 2.586, 23.937], [6.976, 1.352, 18.232], [1.632, 1.217, 22.46], [4.556, 1.409, 17.095], [5.131, 7.839, 23.945], [3.383, 3.879, 23.563], [5.13, 6.621, 20.223], [5.134, 1.216, 22.46], [1.625, 3.911, 15.944], [5.29, 1.527, 20.236], [8.611, 9.146, 19.589], [3.381, 2.628, 21.976], [0.094, 2.949, 16.756], [5.016, 9.074, 15.624], [1.636, 5.026, 23.997], [3.382, 0.101, 22.174], [8.632, 6.472, 22.477], [1.632, 2.586, 23.931], [1.42, 1.513, 20.289], [1.726, 5.782, 18.18], [8.633, 10.283, 23.994], [10.383, 5.356, 22.184], [6.929, 8.119, 19.88], [10.381, 9.136, 23.572], [1.42, 0.326, 18.687], [3.479, 4.54, 17.956], [5.132, 2.585, 23.932], [10.375, 2.632, 21.979], [8.571, 5.412, 18.735], [5.133, 5.025, 23.996], [10.36, 8.092, 19.773], [10.373, 7.883, 21.991], [8.63, 7.84, 23.952], [8.344, 5.178, 14.204], [6.881, 2.629, 21.977], [10.111, 1.576, 18.259], [8.632, 1.219, 22.462], [10.273, 2.694, 19.952], [5.134, 6.468, 22.473], [6.884, 3.878, 23.565], [8.67, 6.725, 20.399], [3.289, 9.959, 18.487], [9.066, 4.464, 16.969], [5.231, 0.308, 18.641], [3.382, 9.134, 23.569], [6.884, 5.354, 22.182], [1.634, 10.282, 23.991], [3.337, 2.879, 16.532], [5.131, 10.281, 23.992], [1.63, 7.84, 23.944], [8.634, 5.027, 23.998], [5.126, 5.774, 18.372], [7.003, 2.584, 19.813], [6.882, 9.134, 23.572], [4.707, 3.956, 15.494], [1.632, 6.469, 22.474], [6.883, 0.101, 22.177], [3.38, 7.879, 21.989], [1.592, 6.647, 16.363], [5.186, 9.249, 20.134], [3.588, 5.765, 14.935], [0.65, 9.859, 11.502], [5.482, 0.57, 14.829], [0.369, 9.299, 17.916], [1.796, 1.563, 17.08], [4.641, 2.347, 12.492], [7.08, 6.716, 18.412], [4.55, 7.154, 10.725], [7.148, 3.6, 15.785], [8.621, 10.271, 17.419], [2.707, 8.77, 16.436], [6.468, 4.211, 18.551], [9.44, 1.156, 13.344], [6.279, 9.108, 17.876], [9.588, 6.633, 15.699]]}, "structure_after_r2SCAN": {"cell_angstrom": [10.5, 10.5, 29.0], "elements": "O Si Si Si O O O Si O O O Si Si O Si O Si Si Si O Si O O Si O O O Si Si O O O O O Si O O Si O O Si O O O O Si O O Si O O O O Si O Si O O O Si Si O O Si O O O O O O O O O O O O O O O Hf O O O Hf O O O Hf O O Hf O Hf O O O O Hf O O O Hf O O Hf O O Hf Hf Hf O O O Hf O Hf O O O O O Hf Hf Hf Hf O O O Hf Hf O O Hf O O O Hf Hf Hf O Hf O O O O Pb O Pb O O O O Pb Sr Sr Sr O Pb O Sr", "tags": "0011110000011011100100011010011000111010011111001101010011111000110111101221211111121212122121112112222112212112212122121212211112221222112122211111111111111111", "positions_angstrom": [[3.377, 3.662, 5.68], [4.443, 4.417, 6.663], [6.929, 6.319, 8.895], [1.663, 0.518, 10.97], [7.181, 6.677, 12.294], [3.208, 6.215, 12.194], [4.053, 10.207, 8.128], [3.452, 9.07, 7.125], [10.32, 10.194, 5.493], [0.429, 7.787, 6.776], [9.6, 4.135, 6.991], [6.124, 8.229, 16.393], [4.079, 0.331, 9.582], [0.727, 4.237, 5.036], [3.172, 2.27, 13.132], [3.645, 1.864, 9.499], [10.307, 8.912, 10.452], [1.226, 7.245, 8.125], [0.24, 4.218, 8.11], [2.657, 3.82, 13.122], [5.361, 7.169, 6.608], [0.87, 9.965, 7.948], [9.397, 2.346, 5.002], [7.919, 7.741, 11.304], [0.876, 1.284, 9.75], [4.699, 8.564, 6.221], [6.954, 1.328, 11.974], [9.644, 3.925, 5.404], [10.428, 0.563, 8.623], [2.927, 10.133, 10.464], [9.475, 10.036, 9.523], [4.219, 6.012, 6.541], [7.773, 5.666, 7.635], [6.551, 6.678, 5.616], [10.134, 4.037, 11.151], [5.785, 3.023, 10.216], [10.138, 3.778, 9.528], [0.819, 9.331, 6.448], [2.11, 1.449, 12.198], [2.749, 7.837, 7.963], [1.814, 3.294, 5.882], [7.921, 7.268, 9.757], [10.005, 2.707, 12.01], [7.629, 8.277, 15.818], [3.312, 1.624, 14.587], [2.521, 4.816, 11.828], [6.019, 4.172, 6.271], [0.948, 5.666, 8.221], [6.152, 10.368, 11.694], [7.211, 9.168, 11.521], [9.992, 1.498, 7.37], [9.478, 8.057, 11.558], [1.41, 1.772, 5.472], [4.295, 3.335, 9.626], [2.364, 9.515, 5.997], [7.235, 5.285, 6.126], [5.355, 6.748, 16.504], [0.964, 4.922, 11.461], [0.641, 7.872, 9.528], [6.057, 2.71, 11.775], [7.799, 5.176, 12.703], [4.112, 3.984, 8.188], [5.928, 7.349, 8.136], [10.37, 1.303, 5.788], [5.936, 5.576, 9.907], [8.874, 4.997, 11.498], [1.483, 3.366, 7.48], [5.106, 10.04, 12.83], [5.521, 0.054, 10.21], [6.702, 3.946, 12.575], [3.351, 4.201, 10.588], [8.346, 4.826, 5.009], [8.578, 1.481, 20.358], [3.321, 5.363, 22.149], [10.32, 0.112, 22.146], [0.617, 4.019, 18.599], [6.82, 7.891, 21.959], [3.339, 7.175, 18.29], [1.559, 6.687, 20.114], [3.275, 8.352, 19.943], [1.457, 9.274, 20.164], [8.595, 3.959, 20.001], [9.32, 2.06, 15.38], [10.321, 3.889, 23.535], [10.126, 6.62, 18.275], [8.569, 2.596, 23.906], [6.922, 1.376, 18.186], [1.57, 1.226, 22.429], [4.536, 1.397, 17.026], [5.07, 7.848, 23.915], [3.321, 3.888, 23.532], [5.087, 6.626, 20.191], [5.072, 1.225, 22.429], [1.602, 3.868, 15.843], [5.239, 1.533, 20.196], [8.548, 9.146, 19.558], [3.319, 2.637, 21.946], [0.078, 2.954, 16.728], [4.952, 9.079, 15.578], [1.574, 5.036, 23.966], [3.32, 0.11, 22.143], [8.57, 6.481, 22.446], [1.57, 2.595, 23.9], [1.358, 1.504, 20.256], [1.667, 5.781, 18.205], [8.571, 10.292, 23.963], [10.321, 5.365, 22.154], [6.864, 8.125, 19.862], [10.319, 9.145, 23.542], [1.355, 0.319, 18.657], [3.424, 4.535, 17.923], [5.07, 2.594, 23.901], [10.313, 2.641, 21.948], [8.483, 5.421, 18.723], [5.071, 5.035, 23.965], [10.294, 8.093, 19.755], [10.311, 7.892, 21.96], [8.568, 7.849, 23.921], [8.284, 5.174, 14.205], [6.819, 2.639, 21.946], [10.066, 1.572, 18.211], [8.57, 1.229, 22.432], [10.22, 2.682, 19.924], [5.073, 6.477, 22.443], [6.822, 3.888, 23.534], [8.598, 6.728, 20.362], [3.236, 9.974, 18.458], [9.043, 4.462, 16.959], [5.181, 0.319, 18.609], [3.32, 9.144, 23.538], [6.822, 5.364, 22.151], [1.572, 10.291, 23.96], [3.303, 2.88, 16.526], [5.069, 10.291, 23.961], [1.568, 7.849, 23.913], [8.572, 5.037, 23.967], [5.064, 5.79, 18.346], [6.954, 2.588, 19.79], [6.821, 9.143, 23.541], [4.669, 3.949, 15.476], [1.571, 6.478, 22.443], [6.821, 0.111, 22.146], [3.318, 7.889, 21.958], [1.538, 6.602, 16.376], [5.136, 9.265, 20.1], [3.477, 5.722, 14.948], [0.672, 9.842, 11.488], [5.464, 0.556, 14.818], [0.312, 9.28, 17.875], [1.769, 1.561, 17.051], [4.631, 2.321, 12.42], [7.008, 6.734, 18.366], [4.614, 7.205, 10.828], [7.084, 3.571, 15.87], [8.563, 10.273, 17.4], [2.656, 8.73, 16.432], [6.424, 4.227, 18.52], [9.426, 1.155, 13.358], [6.219, 9.12, 17.823], [9.549, 6.626, 15.727]]}, "run_times": ["melt and quench of 2 cells with the learned potential PET-MAD, 64 runs (160 atoms): 3,573 to 6,079 s each on 4 vCPUs (AMD EPYC, Intel Xeon).", "r²SCAN relaxation, 128 runs (160 atoms): 104 to 586 s each on 16 vCPUs (AMD EPYC, Intel Xeon).", "HSE06 single point, 4 runs (160 atoms): 405 to 635 s each on 16 vCPUs (AMD EPYC)."]}